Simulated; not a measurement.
{"material": "amorphous SiO₂/largely crystalline HfO₂ with an oxide layer of 75% Sn and 25% Nd", "family": "dipole layers between amorphous silica and largely crystalline hafnia", "design": {"dopant": "Sn", "codopant": "Nd", "share": 25}, "added_cations_1e14_per_cm2": {"Nd": 1.81, "Sn": 5.44}, "method": "Learned potentials made this structure. NEP89 quenched the two films, and PET-MAD relaxed them, and then, with every mass set to 25 u, melted the middle of the stack at 5000 K, held it at 3200 K for 4.5 ps, cooled it to 1400 K in 9 ps and then to 100 K, and relaxed it. r²SCAN in our DFT code at 500 eV (PAW, Γ point, dipole correction) then relaxed it for up to 12 steps, towards 0.12 eV/Å. Atoms tagged 0 stayed where the potentials put them, and those tagged 2 moved as one body. The undoped stacks' and crystalline oxides' values were calculated beforehand in our DFT code, with the same PAW files. A threshold shift is the vacuum step of a blank, which is the same stack with a layer of HfO₂, less this stack's. The learned potential is poor for open 4f shells, so it melted La in place of Nd, and only the DFT relaxation tells the two apart. There Nd is trivalent, with its 4f electrons held in the core, so their levels are left out of the gap.", "check_against_measurements": "This method missed its check: for six elements, differences between mean shifts were 0.32 V off, where 0.25 was allowed and predicting no change gives 0.44. That supports a large change's direction, and not its size. The other quantities are unchecked. No measured shift was compared for Nd. No measured shift was compared for Sn.", "limits": "There is no silicon channel, gate metal or fixed charge, and the layer was put at the interface by hand. The potentials have no explicit long-range electrostatics. PET-MAD's energies favour large dipoles more than r²SCAN's do, so it probably exaggerates differences between layers. The slab's free faces can set its gap. The melt's height is fixed by an assumed volume for each oxide, which the added thickness mostly repeats.", "note": "This is one small glass. Its step scatters from glass to glass by 0.6 to 1.2 V, depending on the layer, so only the mean of many is a prediction. A state's shares are as our DFT code divides it among the atoms, and another division would give other shares.", "caution": "Some of these results are doubtful; see the notes after them.", "zero_of_the_shifts": "The blank only adds HfO₂ to HfO₂, which should shift nothing, yet its vacuum step lies 0.26 ± 0.05 V from that of the stack with no layer, for an unknown cause. So the zero of these shifts is unsure by about that much, and those from the blank were mostly more negative than the measured ones. This layer's mean shift is negative from the blank and positive from the stack with no layer, so the calculation doesn't show which way it moves a threshold.", "threshold_shift_of_all_cells_V": {"mean": -0.174, "standard_error": 0.07, "cells": 122, "mean_from_the_stack_with_no_layer": 0.072}, "r2SCAN": {"vacuum_step_hafnia_less_silica_eV": -1.981, "slab_gap_eV": 3.508, "highest_filled_state_shares": {"O": 0.97, "Si": 0.02, "Hf": 0.0, "Sn": 0.01, "Nd": 0.0}, "lowest_empty_state_shares": {"O": 0.59, "Si": 0.02, "Hf": 0.09, "Sn": 0.29, "Nd": 0.01}, "threshold_shift_V": 0.336, "largest_force_left_eV_per_angstrom": 0.11, "dopants": {"Nd": {"effective_coordination_number": 4.92, "oxygen_bond_angstrom": 2.388, "share_of_its_oxygens_on_Si": 0.75, "share_of_its_oxygens_on_Hf": 0.38}, "Sn": {"effective_coordination_number": 5.23, "oxygen_bond_angstrom": 2.039, "share_of_its_oxygens_on_Si": 0.35, "share_of_its_oxygens_on_Hf": 0.62}}, "Si_O_Si_bridges": 40, "oxygens_on_one_Si": 16, "O_O_bonds": 0}, "structure_from_the_learned_potentials": {"cell_angstrom": [10.5, 10.5, 29.0], "elements": "O O O O O O Si Si Si O O O Si O Si Si Si Si O O O O O Si O O O Si O O Si O O O Si O O O Si O O Si O O O O O Si Si O Si O O O O O Si O O Si O Si O Si Si Si O O Si O O O O Hf Hf O Hf Hf O O Hf O O O Hf O O O O O O O Hf O Hf O O O O O Hf Hf O O O Hf Hf Hf O Hf O Hf O O O Hf O Hf O O O O O Hf O O O O O Hf O O Hf O Hf O O O Hf O O Hf Hf O O Sn O Sn O O Sn O O O O O Sn O Nd Sn Sn O Nd O O O O", "tags": "11001100000011010001100001110101101101101100000100001011100001010101011112222112122221212122212121222122211211112112121221211112221211111111221211111111111111111111111", "positions_angstrom": [[6.807, 6.178, 13.366], [3.701, 8.027, 10.192], [2.245, 6.961, 5.926], [9.739, 0.756, 5.139], [1.192, 1.21, 11.143], [7.219, 10.053, 9.895], [4.377, 3.445, 6.707], [8.325, 4.834, 6.487], [2.793, 5.748, 6.854], [3.972, 4.904, 6.075], [1.731, 2.239, 8.777], [9.006, 8.667, 5.467], [0.118, 10.454, 16.764], [7.509, 9.826, 12.544], [6.05, 4.673, 8.715], [7.693, 0.276, 11.272], [5.438, 9.182, 6.543], [8.047, 7.608, 6.264], [8.058, 1.578, 6.91], [2.572, 3.31, 11.255], [5.212, 8.164, 12.131], [2.16, 9.079, 7.676], [0.265, 2.458, 6.716], [9.608, 6.411, 8.498], [4.755, 3.789, 8.267], [6.721, 3.953, 10.007], [5.457, 1.985, 19.754], [0.188, 10.372, 11.126], [3.973, 8.956, 5.868], [8.127, 3.788, 12.282], [6.451, 1.424, 6.788], [6.888, 1.68, 11.364], [3.988, 5.432, 10.587], [10.213, 9.863, 7.346], [10.478, 5.217, 11.096], [0.114, 3.653, 10.551], [1.187, 9.284, 5.269], [5.714, 6.245, 9.073], [2.858, 4.908, 11.576], [9.506, 5.06, 7.6], [9.539, 6.019, 10.047], [3.469, 2.791, 16.06], [5.422, 9.258, 8.186], [1.712, 4.614, 7.326], [3.032, 2.526, 6.593], [6.487, 8.022, 6.137], [5.645, 2.652, 6.075], [4.196, 6.641, 9.523], [9.346, 2.083, 6.05], [3.34, 6.514, 8.166], [2.411, 8.58, 6.14], [6.914, 4.845, 7.334], [9.258, 0.58, 11.01], [8.411, 7.38, 7.873], [0.394, 9.703, 12.586], [7.229, 3.508, 17.714], [1.381, 2.632, 10.348], [0.404, 7.352, 8.27], [8.251, 6.157, 5.55], [1.647, 2.975, 7.348], [6.047, 0.08, 5.984], [4.17, 9.119, 11.326], [5.942, 1.275, 8.32], [6.805, 3.293, 11.516], [10.173, 9.781, 5.725], [5.802, 10.42, 9.227], [8.738, 3.546, 5.566], [4.722, 10.396, 10.437], [0.667, 8.96, 8.29], [5.503, 3.628, 12.449], [0.55, 9.48, 9.826], [9.794, 3.429, 14.709], [4.728, 3.725, 15.52], [2.073, 4.41, 22.329], [9.07, 4.404, 22.335], [0.321, 0.269, 22.037], [0.326, 6.994, 23.43], [7.113, 7.833, 19.602], [6.094, 0.552, 16.933], [7.324, 5.519, 22.05], [8.64, 2.743, 16.238], [7.324, 0.27, 22.044], [5.575, 5.85, 23.861], [0.305, 2.99, 21.846], [3.822, 1.741, 23.43], [2.906, 7.099, 18.769], [2.071, 0.601, 23.847], [4.517, 5.347, 17.783], [5.57, 3.038, 23.814], [10.005, 1.398, 17.356], [2.081, 8.294, 23.793], [3.84, 8.243, 21.841], [0.317, 1.742, 23.429], [0.976, 0.058, 15.426], [3.831, 6.996, 23.429], [4.78, 8.414, 17.644], [9.076, 8.291, 23.807], [8.193, 1.02, 15.467], [2.077, 5.854, 23.853], [2.064, 3.04, 23.796], [5.576, 9.655, 22.325], [3.5, 6.992, 16.691], [9.072, 0.596, 23.855], [3.825, 0.27, 22.035], [5.581, 8.292, 23.805], [6.291, 0.409, 18.865], [4.329, 10.03, 16.406], [5.576, 4.405, 22.338], [5.115, 6.294, 15.457], [3.332, 2.318, 19.595], [2.575, 4.212, 20.086], [7.15, 3.227, 19.764], [5.567, 0.595, 23.852], [9.984, 4.18, 17.273], [8.927, 7.121, 19.991], [7.32, 1.742, 23.437], [7.398, 6.251, 18.009], [9.072, 9.655, 22.328], [2.018, 9.188, 20.246], [9.079, 5.848, 23.859], [3.83, 2.991, 21.848], [1.548, 1.576, 19.792], [3.828, 5.518, 22.045], [10.235, 0.96, 19.416], [8.096, 1.455, 19.35], [5.611, 4.476, 20.228], [7.368, 4.262, 15.289], [9.063, 3.039, 23.812], [7.318, 2.988, 21.852], [2.074, 9.659, 22.321], [9.436, 9.756, 20.188], [0.322, 5.516, 22.044], [3.884, 8.76, 19.518], [3.996, 0.136, 18.561], [9.263, 5.593, 18.584], [8.888, 4.297, 20.084], [5.762, 9.515, 20.218], [9.572, 9.269, 16.413], [3.981, 5.598, 19.666], [0.315, 6.808, 18.373], [0.32, 8.241, 21.844], [7.328, 6.995, 23.436], [7.58, 9.753, 16.097], [7.33, 8.24, 21.846], [3.27, 5.173, 13.123], [0.266, 8.27, 19.684], [5.286, 7.113, 19.986], [6.594, 8.296, 13.462], [0.648, 9.965, 18.247], [1.524, 5.73, 11.146], [6.185, 5.026, 16.768], [2.989, 8.691, 15.757], [5.783, 9.317, 15.073], [9.995, 5.688, 12.563], [2.048, 3.221, 15.366], [8.162, 8.32, 14.667], [5.116, 4.984, 13.829], [3.65, 1.253, 15.492], [0.022, 8.196, 14.472], [8.556, 5.016, 13.766], [0.65, 4.652, 15.666], [1.926, 6.106, 15.907], [2.123, 0.825, 13.534], [3.407, 2.796, 17.677], [9.748, 6.055, 15.113], [3.163, 9.771, 12.39], [7.451, 9.226, 18.175]]}, "structure_after_r2SCAN": {"cell_angstrom": [10.5, 10.5, 29.0], "elements": "O O O O O O Si Si Si O O O Si O Si Si Si Si O O O O O Si O O O Si O O Si O O O Si O O O Si O O Si O O O O O Si Si O Si O O O O O Si O O Si O Si O Si Si Si O O Si O O O O Hf Hf O Hf Hf O O Hf O O O Hf O O O O O O O Hf O Hf O O O O O Hf Hf O O O Hf Hf Hf O Hf O Hf O O O Hf O Hf O O O O O Hf O O O O O Hf O O Hf O Hf O O O Hf O O Hf Hf O O Sn O Sn O O Sn O O O O O Sn O Nd Sn Sn O Nd O O O O", "tags": "11001100000011010001100001110101101101101100000100001011100001010101011112222112122221212122212121222122211211112112121221211112221211111111221211111111111111111111111", "positions_angstrom": [[6.985, 6.05, 13.191], [3.723, 8.021, 10.163], [2.245, 6.961, 5.926], [9.739, 0.756, 5.139], [1.295, 1.175, 11.151], [7.376, 10.061, 9.734], [4.377, 3.445, 6.707], [8.325, 4.834, 6.487], [2.793, 5.748, 6.854], [3.972, 4.904, 6.075], [1.731, 2.239, 8.777], [9.006, 8.667, 5.467], [0.352, 10.22, 16.554], [7.515, 9.796, 12.377], [6.05, 4.673, 8.715], [7.802, 0.253, 11.142], [5.438, 9.182, 6.543], [8.047, 7.608, 6.264], [8.058, 1.578, 6.91], [2.659, 3.277, 11.201], [5.32, 7.962, 12.02], [2.16, 9.079, 7.676], [0.265, 2.458, 6.716], [9.608, 6.411, 8.498], [4.755, 3.789, 8.267], [6.82, 3.96, 9.932], [5.704, 1.696, 19.495], [0.284, 10.336, 11.128], [3.973, 8.956, 5.868], [8.302, 3.768, 12.123], [6.451, 1.424, 6.788], [7.025, 1.661, 11.219], [4.091, 5.409, 10.531], [10.213, 9.863, 7.346], [10.571, 5.201, 11.034], [0.18, 3.62, 10.563], [1.187, 9.284, 5.269], [5.754, 6.263, 9.039], [2.94, 4.875, 11.478], [9.506, 5.06, 7.6], [9.571, 5.998, 10.047], [3.708, 2.575, 15.784], [5.422, 9.258, 8.186], [1.712, 4.614, 7.326], [3.032, 2.526, 6.593], [6.487, 8.022, 6.137], [5.645, 2.652, 6.075], [4.239, 6.65, 9.486], [9.346, 2.083, 6.05], [3.34, 6.514, 8.166], [2.411, 8.58, 6.14], [6.914, 4.845, 7.334], [9.374, 0.566, 11.012], [8.411, 7.38, 7.873], [0.536, 9.626, 12.55], [7.442, 3.222, 17.434], [1.438, 2.6, 10.346], [0.404, 7.352, 8.27], [8.251, 6.157, 5.55], [1.647, 2.975, 7.348], [6.047, 0.08, 5.984], [4.304, 9.032, 11.314], [5.942, 1.275, 8.32], [6.964, 3.259, 11.396], [10.173, 9.781, 5.725], [5.889, 10.402, 9.201], [8.738, 3.546, 5.566], [4.91, 10.321, 10.489], [0.667, 8.96, 8.29], [5.648, 3.537, 12.319], [0.602, 9.456, 9.824], [10.024, 3.264, 14.441], [4.942, 3.535, 15.254], [2.29, 4.121, 22.019], [9.287, 4.114, 22.025], [0.538, -0.021, 21.727], [0.543, 6.704, 23.12], [7.32, 7.559, 19.28], [6.351, 0.32, 16.651], [7.541, 5.23, 21.74], [8.9, 2.516, 15.973], [7.541, -0.019, 21.734], [5.792, 5.56, 23.551], [0.522, 2.701, 21.536], [4.039, 1.451, 23.12], [3.115, 6.852, 18.496], [2.288, 0.311, 23.537], [4.696, 5.078, 17.513], [5.786, 2.749, 23.504], [10.236, 1.154, 17.138], [2.298, 8.004, 23.483], [4.057, 7.953, 21.532], [0.534, 1.452, 23.119], [1.253, -0.166, 15.258], [4.048, 6.706, 23.119], [5.004, 8.172, 17.366], [9.294, 8.001, 23.497], [8.488, 0.798, 15.2], [2.294, 5.564, 23.543], [2.281, 2.751, 23.486], [5.793, 9.366, 22.015], [3.694, 6.777, 16.448], [9.29, 0.306, 23.545], [4.042, -0.019, 21.725], [5.798, 8.002, 23.495], [6.553, 0.147, 18.577], [4.567, 9.804, 16.112], [5.792, 4.115, 22.028], [5.326, 6.107, 15.267], [3.589, 2.041, 19.308], [2.789, 3.936, 19.795], [7.374, 2.964, 19.471], [5.784, 0.306, 23.543], [10.265, 3.89, 17.042], [9.149, 6.87, 19.663], [7.537, 1.452, 23.127], [7.589, 5.975, 17.734], [9.289, 9.365, 22.018], [2.237, 8.899, 19.957], [9.296, 5.559, 23.549], [4.047, 2.702, 21.538], [1.826, 1.274, 19.544], [4.045, 5.228, 21.735], [10.482, 0.716, 19.199], [8.339, 1.196, 19.088], [5.815, 4.196, 19.916], [7.604, 4.055, 15.093], [9.28, 2.749, 23.503], [7.535, 2.699, 21.542], [2.291, 9.37, 22.012], [9.647, 9.489, 19.895], [0.539, 5.227, 21.734], [4.112, 8.515, 19.222], [4.234, -0.11, 18.27], [9.481, 5.343, 18.269], [9.099, 4.053, 19.774], [5.994, 9.244, 19.915], [9.824, 9.03, 16.172], [4.183, 5.339, 19.39], [0.552, 6.54, 18.089], [0.537, 7.952, 21.534], [7.545, 6.706, 23.126], [7.848, 9.534, 15.807], [7.547, 7.95, 21.537], [3.368, 5.135, 13.019], [0.48, 8.019, 19.374], [5.499, 6.846, 19.687], [6.826, 8.137, 13.201], [0.872, 9.705, 18.02], [1.622, 5.696, 11.004], [6.369, 4.751, 16.527], [3.201, 8.469, 15.524], [6.041, 9.051, 14.856], [10.18, 5.713, 12.524], [2.275, 3.012, 15.106], [8.464, 8.166, 14.319], [5.244, 4.912, 13.62], [3.898, 1.049, 15.198], [0.295, 7.967, 14.294], [8.728, 4.936, 13.651], [0.868, 4.456, 15.432], [2.113, 5.945, 15.568], [2.231, 0.746, 13.427], [3.654, 2.545, 17.397], [9.909, 5.879, 15.072], [3.342, 9.665, 12.418], [7.686, 8.964, 17.872]]}, "notes_on_the_results": {"known_limit": "Where our DFT code holds a lanthanide's 4f shell in the core, it uses pslibrary's PAW files with an added f projector. That projector was set by agreement with VASP, so a repeat in VASP isn't wholly independent. "}, "run_times": ["melt and quench of 2 cells with the learned potential PET-MAD, 64 runs (167 atoms): 2,183 to 5,127 s each on 4 vCPUs (AMD EPYC, Intel Xeon).", "r²SCAN relaxation in our DFT code, 128 runs (167 atoms): 126 to 1,354 s each on 16 vCPUs (AMD EPYC, Intel Xeon).", "HSE06 single point in our DFT code, 3 runs (167 atoms): 932 to 1,155 s each on 16 vCPUs (Intel Xeon)."]}